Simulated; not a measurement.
{"formula": "C20H14N4O4", "space_group": "P-1", "property": "effective masses", "method": {"name": "r²SCAN+rVV10 without spin–orbit coupling or phonons, as the bare bands' conductivity masses, averaged over each edge's carriers at 300 K", "program": "The DFT code and BoltzTraP2 26.3.1", "known_error": "We have no test on crystals of molecules, whose masses depend strongly on the functional, and whose real carriers often hop as small polarons."}, "notes": ["A carrier's mass is the harmonic mean over directions.", "The distance to the next band is the least at one k-point, among the states within 0.1 eV of the edge.", "Coordinates of k are in the reciprocal axes of the conventional cell."], "caution": "Some of these results are doubtful; see the notes after them.", "values": {"electron_mass_mₑ": 2.9, "electron_masses_by_direction_mₑ": {"at 13° from [1−1−1]": 1.3, "at 9° from [11−1]": 4.7, "at 19° from [101]": 24}, "electron_density_of_states_mass_mₑ": 4.2, "effective_density_of_conduction_states_at_300_K_per_cm3": 2.1e+20, "conduction_bottom_at": "zone-boundary point k = (0.5, 0.5, 0.5)", "distance_to_the_next_conduction_band_eV": 0.16, "hole_mass_mₑ": 2.3, "hole_masses_by_direction_mₑ": {"at 3° from [1−1−1]": 0.85, "at 20° from [11−1]": 15, "at 19° from [101]": 26}, "hole_density_of_states_mass_mₑ": 7.1, "effective_density_of_valence_states_at_300_K_per_cm3": 4.8e+20, "valence_top_at": "near k = (0.2, −0.09, 0.33)", "distance_to_the_next_valence_band_eV": 0.95}, "structure": {"cell": {"a": 6.827, "b": 7.191, "c": 8.811, "alpha": 73.18, "beta": 83.56, "gamma": 90.08}, "sites": [["C", "2i", 0.0297, 0.4008, 0.3842], ["C", "2i", 0.1434, 0.4983, 0.6009], ["C", "2i", 0.1404, 0.1475, 0.2898], ["C", "2i", 0.1739, 0.4014, 0.486], ["C", "2i", 0.1896, 0.1622, 0.0021], ["C", "2i", 0.1919, 0.0576, 0.1632], ["C", "2i", 0.2454, 0.0742, 0.8849], ["C", "2i", 0.2485, 0.864, 0.2045], ["C", "2i", 0.302, 0.8818, 0.9295], ["C", "2i", 0.3024, 0.7735, 0.088], ["H", "2i", 0.1466, 0.3124, 0.9714], ["H", "2i", 0.1767, 0.0667, 0.409], ["H", "2i", 0.2551, 0.5026, 0.6783], ["H", "2i", 0.2475, 0.1512, 0.7598], ["H", "2i", 0.2512, 0.7852, 0.3294], ["H", "2i", 0.3118, 0.3301, 0.4704], ["H", "2i", 0.3477, 0.6245, 0.1172], ["O", "2i", 0.3805, 0.894, 0.6645], ["O", "2i", 0.4198, 0.6238, 0.8451], ["N", "2i", 0.0571, 0.3114, 0.2633], ["N", "2i", 0.3707, 0.7938, 0.8044]], "relaxed_in": "r²SCAN+rVV10", "starting_structure": "a measured one from the Crystallography Open Database"}, "ground_state": {"method": "r²SCAN+rVV10", "program": "dft", "energy_above_hull_meV_per_atom": 394, "magnetic_order": "none"}, "notes_on_the_results": {"notes": ["HSE06 puts the valence top at Γ, so the holes' masses may differ from these.", "The remaining notes are on the crystal's structure and ground state.", "In our tests on crystals of molecules, so narrow a gap in r²SCAN+rVV10 was typically 25 to 40% narrower than HSE06's, which may itself be too narrow."]}, "run_times": {"this_property": ["r²SCAN+rVV10 single point with band energies, 6 runs (42 atoms, 24 k-points): from 6 s (bands at 1 k-point) to 23 s (bands at 320 k-points) on 16 vCPUs (AMD EPYC), summing to 90 s.", "BoltzTraP2, band interpolation and Boltzmann transport (42 atoms, 3 bands, 586 irreducible k-points): 6 s on 4 vCPUs (AMD EPYC).", "Together these used 24 vCPU-minutes."]}}